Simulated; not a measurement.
{"formula": "Tb6IrI10", "space_group": "P-1", "property": "orbital make-up of the electronic states", "method": {"name": "r²SCAN+rVV10, with Löwdin's projections of the states", "program": "our DFT code", "known_error": "In our tests on 61 crystals, our DFT code and VASP agreed within 0.05 eV on a centre and 1 point on a share nine times in ten, but another choice of orbitals often changes a share by 10 to 60% of itself, and typically moves a centre by 0.1 eV, or by 0.3 for an early metal's d and 0.7 for a metal's p."}, "notes": ["Our DFT code projects the states on free atoms' orbitals, made orthogonal by Löwdin's method, and our own script averages over energy, so counts and shares are approximate.", "A shell's centre is the mean energy of the middle 80% of its filled states, over all its element's atoms, and its marks are the means around their 10% and 90% points. Its count includes its share of the bonds, so a formally empty shell has one too.", "Energies are from the valence-band top, and states are counted down to −12 eV, or −17 for Tb 5d and I 5p. A shell may have gaps between its marks, so its centre is a mean and needn't be a level. Weight in a distant band can pull a mark far out, and the centre too.", "The shares of the highest filled and the lowest empty state are means over any states that are degenerate with them. Those within 0.3 eV can differ, since a flatter band nearby can outweigh that state.", "The rest of the states lies in shells that aren't named, such as most elements' outer s, or in no orbital, as between the atoms. Most metals' empty p shells aren't projected on, so their neighbours' counts and shares take in part of that weight.", "The d shell of Tb is wide enough to take in part of the neighbours' states, so its weight in the filled states can be too high.", "These states are calculated without spin–orbit coupling, which would split I 5p and Ir 5d.", "The remaining notes are on the crystal's structure and ground state.", "Tb is calculated as trivalent, with its 4f electrons held in the core, so their moment and levels are left out. Its PAW file is pslibrary's, regenerated with an added f projector that was set by agreement with VASP.", "The ground state's values with spin–orbit coupling are our DFT code's without it, plus the changes that VASP finds in r²SCAN, since our DFT code can't add it with our PAW files that hold 4f electrons in the core.", "r²SCAN+rVV10 can choose the wrong magnetic order, or give one to a crystal that really has none."], "caution": "The crystal's structure or ground state is in some doubt; see the notes after the results.", "values": {"filled_shells": {"Tb 5d": {"electrons_per_atom": 2.1, "centre_eV": null, "lower_mark_eV": null, "upper_mark_eV": -0.2}, "Ir 5d": {"electrons_per_atom": 7.8, "centre_eV": -2.97, "lower_mark_eV": -3.6, "upper_mark_eV": -2.7}, "I 5p": {"electrons_per_atom": 5.3, "centre_eV": -4.12, "lower_mark_eV": -5.4, "upper_mark_eV": -3.0}}, "shares_within_0.3_eV_of_the_valence_band_top_percent": {"Tb 5d": 71, "I 5p": 9, "the rest": 19}, "shares_within_0.3_eV_of_the_conduction_band_bottom_percent": {"Tb 5d": 71, "I 5p": 10, "the rest": 19}, "shares_of_the_highest_filled_state_percent": {"Tb 5d": 68, "I 5p": 12, "the rest": 20}, "shares_of_the_lowest_empty_state_percent": {"Tb 5d": 71, "I 5p": 9, "the rest": 20}, "other_spins_edge_below_the_valence_band_top_eV": 0.05, "other_spins_edge_above_the_conduction_band_bottom_eV": 0.72, "top_and_bottom_have_opposite_spins": true}, "structure": {"cell": {"a": 7.619, "b": 9.602, "c": 9.537, "alpha": 107.6, "beta": 97.08, "gamma": 105.2}, "sites": [["Tb", "2i", 0.027, 0.7073, 0.9119], ["Tb", "2i", 0.1132, 0.0396, 0.7608], ["Tb", "2i", 0.3585, 0.1303, 0.1708], ["Ir", "1a", 0, 0, 0], ["I", "2i", 0.0894, 0.3721, 0.8139], ["I", "2i", 0.2075, 0.7329, 0.6412], ["I", "2i", 0.268, 0.0893, 0.4664], ["I", "2i", 0.366, 0.4635, 0.2782], ["I", "2i", 0.4529, 0.8125, 0.0947]], "relaxed_in": "r²SCAN+rVV10", "starting_structure": "a calculated one from the Materials Project"}, "ground_state": {"method": "r²SCAN+rVV10", "program": "our DFT code", "energy_above_hull_meV_per_atom": 0, "magnetic_order_without_4f_moments": "ferromagnetic", "kind_of_order_is_decided_in_this_method": false}, "notes_on_the_results": {"notes": ["Part of Tb 5d lies far down, among the s bands, which pull its lower mark down to −8.5 eV, and can pull its centre too, which comes out at −3.12 eV, so neither is given as a value.", "The remaining notes are on the crystal's structure and ground state.", "The magnetic order is undecided, since no order with opposed spins was tried.", "The ground state's band edges weren't searched for again with spin–orbit coupling, so its gap with that may be too wide.", "In r²SCAN+rVV10, a gap as narrow as this crystal's is often half the real one, or less."]}, "run_times": {"this_property": ["Our DFT code, r²SCAN+rVV10 single point with density of states (17 atoms, 4×4×4 k-mesh, 392-point k-mesh for the density of states, spin-polarised): 5.3 min on 16 vCPUs (AMD EPYC)."]}}